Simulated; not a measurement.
{"formula": "Cs2FeF5", "space_group": "P4/mmm", "property": "effective masses", "method": {"name": "r²SCAN+U without spin–orbit coupling or phonons, as the bare bands' conductivity masses, averaged over each edge's carriers at 300 K", "program": "The DFT code and BoltzTraP2 26.3.1"}, "notes": ["A carrier's mass is the harmonic mean over directions.", "The distance to the next band is the least at one k-point, among the states within 0.1 eV of the edge.", "The moments are held in their order, which a real crystal may have lost at 300 K. Another order, even of nearly the same energy, can halve or double a heavy mass.", "Values are capped at 50 mₑ. A heavier mass is only rough, and the interpolation's noise can make it far too light.", "These masses can depend strongly on the U, and with the same U two codes differed by a quarter in one of our tests. Real carriers in such a crystal may hop as small polarons, which are left out.", "The remaining notes are on the crystal's structure and ground state.", "In our tests on five chlorides and bromides, the gap in r²SCAN with a U was up to 1.5 eV too narrow. We have tested no fluoride, whose gap may be several eV too narrow.", "r²SCAN+U can choose the wrong magnetic order, or give one to a crystal that really has none."], "caution": "Some of these results are doubtful; see the notes after them.", "structure": {"cell": {"a": 6.595, "c": 4.028}, "sites": [["Cs", "2e", 0, 0.5, 0.5], ["Fe", "1a", 0, 0, 0], ["F", "1b", 0, 0, 0.5], ["F", "4j", 0.2058, 0.2058, 0]], "relaxed_in": "r²SCAN+U (U = 2.5 eV on Fe)", "starting_structure": "a calculated one from the Open Quantum Materials Database"}, "values": {"electron_mass_mₑ": "over 50", "electron_masses_by_direction_mₑ": {"in the ab plane": "over 50", "along c": "over 50"}, "electron_density_of_states_mass_mₑ": "over 50", "distance_to_the_next_conduction_band_of_its_spin_eV": 0.0, "hole_mass_mₑ": "over 50", "hole_masses_by_direction_mₑ": {"in the ab plane": "over 50", "along c": "over 50"}, "hole_density_of_states_mass_mₑ": 22, "effective_density_of_valence_states_at_300_K_per_cm3": 2.6e+21, "distance_to_the_next_valence_band_of_its_spin_eV": 0.89}, "ground_state": {"method": "r²SCAN+U", "program": "dft", "energy_above_hull_meV_per_atom": 0, "magnetic_order": "antiferromagnetic"}, "notes_on_the_results": {"notes": ["Electrons: 1400 mₑ in the ab plane and 290 along c, with a harmonic mean of 620. Their density-of-states mass, with all bands and valleys, is 52 mₑ. Two bands of one spin meet at the edge, to within 5 meV.", "Holes: 95 mₑ in the ab plane and 140 along c, with a harmonic mean of 110. Their density-of-states mass, with all bands and valleys, is 22.3 mₑ. At the edge's own wavevector, the next band of its spin lies 0.99 eV lower. Among the states within 0.1 eV of the edge, that vertical distance falls to about 0.89 eV.", "The magnetic cell is twice as large as the crystal's primitive cell. That folds the bands, so the next band can be the same one, brought from another wavevector."], "on_the_method": {"known_error": "We have no test on magnets or on bands as narrow as its electrons' and holes', whose masses depend strongly on the functional and the U, and whose real carriers often hop as small polarons."}}, "run_times": {"this_property": ["r²SCAN+U single point with band energies, 5 runs (16 atoms, 5×5×5 k-mesh, spin-polarised): from 9 s (bands at 1 k-point) to 39 s (bands at 320 k-points) on 16 vCPUs, summing to 1.9 min.", "BoltzTraP2, band interpolation and Boltzmann transport (16 atoms, 8 bands, 27 irreducible k-points): 5 s on 4 vCPUs (Intel Xeon).", "Together these used 31 vCPU-minutes."]}}